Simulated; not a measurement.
{"formula": "NaInPaCl6", "space_group": "P-31c", "property": "electric field gradients and quadrupole couplings", "method": {"name": "r²SCAN+rVV10", "program": "dft", "known_error": "In our tests on 74 crystals, none a known magnet or with a U, 83 quadrupole couplings lay typically 10% from the measured ones, but small ones can be far off, and in four salts with nearly degenerate d orbitals Fe's Mössbauer splittings were mostly 1.6 to 3 times too large."}, "notes": ["The gradients are for atoms at rest. Vzz is the tensor's principal value of largest size. A coupling is the size of eQVzz/h, for the isotope's tabulated quadrupole moment Q (Stone, IAEA, INDC(NDS)-0833, 2021).", "Spin–orbit coupling is left out, which can move the gradients at and beside In and Pa. In our tests it moved some heavy elements' by next to nothing, and Bi's in Bi₂Se₃ by over half.", "The gradients are those of the magnetic state, whose order, uneven filling of the orbitals or slight distortion can give a site a gradient or an asymmetry that the structure's symmetry forbids. Where it makes a site's atoms differ, the largest is given. An NQR line leaves out the hyperfine field of that order, which would split it.", "The remaining notes are on the crystal's structure and ground state.", "Few compounds of Pa have been made, so a missing competing phase is likelier than usual.", "A partly filled 5f shell has several states in r²SCAN, and a calculation can end in one that is up to 0.1 eV per atom above the lowest, with another gap and another ranking of the magnetic orders.", "r²SCAN puts the filled 5f levels of protactinium too high and the empty ones too low, so the real gap may be much wider than r²SCAN's, as it was by 1.5 to 2 eV in our tests of three dioxides.", "With spin–orbit coupling a gap in r²SCAN+rVV10 is usually too narrow, so it needn't be nearer the real one than the gap without.", "r²SCAN+rVV10 can choose the wrong magnetic order, or give one to a crystal that really has none."], "caution": "The crystal's structure or ground state is in some doubt; see the notes after the results.", "values": {"sites": {"Na": {"Vzz_1e21_V_per_m2": 0.079, "asymmetry": 0.0, "isotope": "23Na", "quadrupole_coupling_size_MHz": 0.198, "highest_NQR_line_MHz": 0.099}, "In": {"Vzz_1e21_V_per_m2": 0.38, "asymmetry": 0.0, "isotope": "115In", "quadrupole_coupling_size_MHz": 7.03, "highest_NQR_line_MHz": 1.17}, "Pa": {"Vzz_1e21_V_per_m2": null}, "Cl": {"Vzz_1e21_V_per_m2": 3.35, "asymmetry": 0.75, "Vzz_axis": "at 18° to its shortest bond (to Pa)", "isotope": "35Cl", "quadrupole_coupling_size_MHz": 6.62, "highest_NQR_line_MHz": 3.61}}}, "structure": {"cell": {"a": 7.095, "c": 12.917}, "sites": [["Na", "2c", "1/3", "2/3", 0.25], ["In", "2b", 0, 0, 0], ["Pa", "2d", "2/3", "1/3", 0.25], ["Cl", "12i", 0.0132, 0.3746, 0.6325]], "relaxed_in": "r²SCAN+rVV10", "starting_structure": "a calculated one from the Alexandria database"}, "ground_state": {"method": "r²SCAN+rVV10", "program": "dft", "energy_above_hull_meV_per_atom": 18, "magnetic_order": "ferromagnetic", "kind_of_order_is_decided_in_this_method": false}, "notes_on_the_results": {"notes": ["In 10²¹ V/m², Vzz comes out as +1.82 (asymmetry 0.00) at Pa. That isn't given as a value, since the f shell may be partly filled, and this calculation can't be relied on for which of its orbitals are filled.", "By Löwdin's projections, Cl's p orbital along the axis of Vzz holds 1.73 electrons, and the two across it 1.84 each on average. These counts move charge from anions to cations, so they compare only between sites with like neighbours, and to about 0.03 electron. In our tests an imbalance of under 0.2 electron followed the gradient poorly.", "The remaining notes are on the crystal's structure and ground state.", "The ground state's moments on protactinium are the spins alone, without the orbital moments that spin–orbit coupling brings. The real moments on protactinium, and their order, may be quite different, or they may vanish.", "The magnetic order is undecided, since the lowest states are too close to rank with confidence. The spins lie 7.1 Å or more apart and hardly couple, so they would be paramagnetic at all but the lowest temperatures."]}, "run_times": {"this_property": ["r²SCAN+rVV10 single point with electric field gradients (18 atoms, 75 k-points, spin-polarised): 20 s on 16 vCPUs (AMD EPYC).", "r²SCAN+rVV10 single point (18 atoms, 75 k-points, spin-polarised): 26 s on 16 vCPUs (AMD EPYC).", "Together these used 12 vCPU-minutes."]}}